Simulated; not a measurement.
{"formula": "Ba2BiInSe5", "space_group": "Cmc2_1", "property": "Pockels effect", "method": {"name": "r²SCAN perturbation theory for χ⁽²⁾, the Raman tensors and the Born charges, and r²SCAN+rVV10 finite displacements for the vibrations at Γ, in a clamped cell at 0 K and at low optical frequency", "program": "The DFT code, with our own scripts for combining those by Veithen, Gonze and Ghosez's formula", "known_error": "In our tests on three crystals whose gaps in r²SCAN are under 1.5 eV, CdSe's r was 0.9 times the measured one, GaAs's 1.4 times, and CuCl's had the wrong sign."}, "notes": ["r is in Voigt's notation, with x, y and z along a, b and c. Symmetry gives the entries that aren't listed, and all change sign in the inverted crystal.", "Each largest value is over all polarisations of the light and directions of the field. The field's sense, which isn't given, is the one that makes r positive, and its parts' signs follow that.", "A field E changes the refractive index n by −n³rE/2.", "If spin–orbit coupling, which this response leaves out, makes the real gap narrower than r²SCAN's is without it, the electrons' response is probably larger.", "Where a cation has a lone pair, as Pb, Bi and Sn can, r²SCAN can greatly overstate the polar distortion, as it did in PbTiO₃ and Sn₂P₂S₆.", "The tests that give the known error had no compound of Bi."], "caution": "The crystal's structure or ground state is in some doubt; see the notes after the results.", "values": {"largest_r_pm_per_V": 2.92, "largest_n3r_pm_per_V": 60.6, "largest_n3r_over_the_permittivity_along_the_field_pm_per_V": 1.78, "of_the_largest_r": {"light_polarised": "at θ = 45° from z and φ = 0° from x", "field": "at θ = 86° from z and φ = 0° from x", "electrons_part_pm_per_V": -1.09, "ions_part_pm_per_V": 4.0, "clamped_permittivity_along_the_field": 35.8, "vibrations_that_give_most": [{"frequency_cm-1": 72, "part_pm_per_V": 1.97, "kinetic_energy": "86% on Se and 10% on Ba"}, {"frequency_cm-1": 48, "part_pm_per_V": 1.34, "kinetic_energy": "75% on Bi and 14% on Ba"}, {"frequency_cm-1": 123, "part_pm_per_V": -0.91, "kinetic_energy": "66% on Se and 34% on Ba"}]}, "of_the_largest_n3r_over_the_permittivity": {"light_polarised": "at θ = 43° from z and φ = 0° from x", "field": "at θ = 48° from z and φ = 0° from x", "refractive_index": 2.735, "r_pm_per_V": 2.32, "electrons_part_pm_per_V": -1.04, "ions_part_pm_per_V": 3.36, "clamped_permittivity_along_the_field": 26.7, "vibrations_that_give_most": [{"frequency_cm-1": 72, "part_pm_per_V": 1.46, "kinetic_energy": "86% on Se and 10% on Ba"}, {"frequency_cm-1": 48, "part_pm_per_V": 1.0, "kinetic_energy": "75% on Bi and 14% on Ba"}]}, "r_pm_per_V": {"r51": -2.91, "r42": -1.06, "r33": -0.87, "r13": 0.46, "r23": -0.24}, "electrons_parts_pm_per_V": {"r51": 1.06, "r42": -0.69, "r33": -0.06, "r13": 0.88, "r23": -0.69}, "ions_parts_pm_per_V": {"r51": -3.97, "r42": -0.37, "r33": -0.81, "r13": -0.43, "r23": 0.45}, "refractive_indices_for_light_polarised": {"along a": 2.878, "along b": 2.621, "along c": 2.624}}, "structure": {"cell": {"a": 4.325, "b": 19.093, "c": 13.23}, "sites": [["Ba", "4a", 0, 0.1134, 0], ["Ba", "4a", 0, 0.129, 0.3735], ["Bi", "4a", 0, 0.2163, 0.6632], ["In", "4a", 0, 0.442, 0.2438], ["Se", "4a", 0, 0.045, 0.6322], ["Se", "4a", 0, 0.2847, 0.0177], ["Se", "4a", 0, 0.3125, 0.32], ["Se", "4a", 0, 0.3585, 0.6843], ["Se", "4a", 0, 0.4957, 0.914]], "relaxed_in": "r²SCAN+rVV10", "starting_structure": "a measured one from the Crystallography Open Database"}, "ground_state": {"method": "r²SCAN+rVV10", "program": "dft", "energy_above_hull_meV_per_atom": 0, "magnetic_order": "none"}, "notes_on_the_results": {"notes": ["The electrons' response keeps r²SCAN's own gap, which is about 1.5 eV on its k-mesh, though a mesh can miss the band edges. The cell is clamped, as above its acoustic resonances, so the part that a piezoelectric strain adds is left out.", "The product n³r is largest for about the same light and field as r.", "The remaining notes are on the crystal's structure and ground state.", "Spin–orbit coupling narrows the gap in r²SCAN+rVV10 little, if at all. In our tests on such compounds of Pb, Bi or Po, that gap was typically 20 to 30% narrower than HSE06's, which may itself be too wide."]}, "run_times": {"this_property": ["r²SCAN DFPT Raman tensors and χ⁽²⁾ with their ground state (18 atoms, 20 k-points, 160-point k-mesh for the density and further k-points of its own for the field's response): 33 min on 16 vCPUs (Intel Xeon).", "r²SCAN+rVV10 finite-difference Γ-point phonons with their ground state (18 atoms, 40 k-points): 3.3 min on 16 vCPUs (AMD EPYC).", "r²SCAN DFPT permittivity and Born charges with their ground state (18 atoms, 40 k-points, further k-points of its own for the field's response): 96 s on 16 vCPUs (AMD EPYC).", "Together these used 10 vCPU-hours."]}}